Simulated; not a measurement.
{"formula": "La5Zn2Te", "space_group": "I4/mcm", "property": "a calculation that gave no result", "of": {"calculation": "magnetocrystalline anisotropy", "settings": {"functional": "r2SCAN", "self-consistent": false}}, "method": {"name": "magnetocrystalline anisotropy, for the crystal as relaxed in r²SCAN", "program": "dft"}, "caution": "The crystal's structure or ground state is in some doubt; see the notes after the results.", "structure": {"cell": {"a": 8.725, "c": 12.926}, "sites": [["La", "4c", 0, 0, 0], ["La", "16l", 0.1526, 0.6526, 0.143], ["Zn", "8h", 0.3553, 0.8553, 0], ["Te", "4a", 0, 0, 0.25]], "relaxed_in": "r²SCAN", "starting_structure": "a calculated one from the Alexandria database"}, "ground_state": {"method": "r²SCAN", "program": "dft", "energy_above_hull_meV_per_atom": 43, "magnetic_order": "ferromagnetic", "kind_of_order_is_decided_in_this_method": false}, "notes_on_the_results": {"notes": ["The anisotropy is not settled, since the spins' response to spin–orbit coupling could not be solved.", "The remaining notes are on the crystal's structure and ground state.", "The magnetic order is undecided, since the lowest states are too close to rank with confidence. DFT often gives a metal weak moments that the real one lacks, so this one's may not be real."]}, "run_times": {"this_calculation": ["r²SCAN single point with force-theorem magnetic anisotropy, stopped by an error, 2 runs (16 atoms, 75 k-points, spin-polarised): 69 s to 3.3 min each on 16 vCPUs (AMD EPYC)."]}}